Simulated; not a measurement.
{"formula": "Ca2Ru2CAs2", "space_group": "C2/m", "property": "Bader charges", "method": {"name": "r²SCAN, with Bader's analysis of the density", "program": "our DFT code", "known_error": "In our tests on over 100 crystals, our DFT code's and VASP's mean charges of an element differed by 0.01 e in the median, and by about 0.3 e at most, in perchlorates, where our DFT code's match a calculation with all the electrons."}, "notes": ["A Bader charge is not an oxidation state: in a salt it's usually smaller, and in an alloy it also counts how the atoms share the space.", "Our own script averages the atoms' charges, and gives any maximum of the density on a bond between two like atoms of a non-metal or metalloid to those atoms.", "Electrons between the atoms, as in an electride, count as an atom's unless the density has a maximum there."], "values": {"mean_charges_e": {"Ca": 1.43, "Ru": -0.11, "C": -1.04, "As": -0.8}, "mean_basin_volumes_Å3": {"Ca": 13.5, "Ru": 18.8, "C": 13.8, "As": 25.1}}, "structure": {"cell": {"a": 11.187, "b": 4.013, "c": 6.941, "beta": 124.53}, "sites": [["Ca", "4i", 0.4403, 0, 0.7006], ["Ru", "4i", 0.1863, 0, 0.0715], ["C", "2a", 0, 0, 0], ["As", "4i", 0.1766, 0, 0.7107]], "relaxed_in": "r²SCAN", "starting_structure": "a calculated one from the Alexandria database"}, "ground_state": {"method": "r²SCAN", "program": "our DFT code", "energy_above_hull_meV_per_atom": 44, "magnetic_order": "none"}, "run_times": {"this_property": ["Our DFT code, r²SCAN single point with Bader charges (7 atoms, 672 k-points): 36 s on 4 vCPUs (AMD EPYC)."]}}